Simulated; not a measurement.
{"formula": "InGa2Sb3", "space_group": "Cc", "property": "point defect", "of": {"defect": "Ga vacancy", "site": ["Ga", "4a", 0.4995, 0.246, 0.9993]}, "method": {"name": "r²SCAN+rVV10 supercell at one k-point, searched from several starting structures in PBEsol, corrected for its size, and set against HSE06's band edges", "program": "VASP 6.6.1, with our DFT code for the band edges and the permittivity, and pydefect 0.10.1 for the correction", "known_error": "This sort of defect wasn't checked systematically, but donors' levels deeper than 0.1 eV were 0.4 eV from measured ones on average, and anion vacancies' 0.6 eV; formation energies were 0.5 eV off for Schottky and Frenkel pairs, nearly all in halides, and a like calculation of neutral oxygen vacancies was 0.8 eV off."}, "notes": ["Charges from +1 to −3 were calculated, in a supercell of 48 atoms whose images lie 11.7 Å apart. There, at one mean-value k-point, away from Γ, VASP relaxed 27 defect structures with PBEsol, and then, with r²SCAN+rVV10, the best at each charge that the defect held. A relaxation stops, often at its first step in the second functional, once it is predicted to gain under 4 meV more in the first or 8 meV in the second, and that gain is counted. One that runs out of steps may have up to 50 meV left. The size correction (after Kumagai and Oba) uses a static permittivity of 14.4 to 15.1 by axis, from our DFT code's perturbation theory with r²SCAN. That functional gives this crystal a direct gap of only 0.32 eV, so the permittivity is a rough one, from a coarse k-mesh that avoids the points of high symmetry. Of two sites it is on the one that is lowest at a charge of −3, by 0.03 eV in PBEsol. Its other charges were started only there, and on another site its levels may differ.", "At a charge of −1 or above, the vacancy's holes can bond the anions around it in many ways. So further starting structures brought those anions together, or moved one towards the empty site. The most promising new structures, if any, were also relaxed in r²SCAN+rVV10, and count where it finds them clearly lower. A still lower one isn't ruled out.", "The remaining notes are on the crystal's structure and ground state.", "The ground state's two gaps alone don't show whether spin–orbit coupling has inverted the bands.", "With spin–orbit coupling a gap in r²SCAN+rVV10 is usually too narrow, unless the bands are inverted, so it needn't be nearer the real one than the gap without."], "caution": "Some of these results are doubtful; see the notes after them.", "structure": {"cell": {"a": 7.64, "b": 13.249, "c": 7.629, "beta": 109.3}, "sites": [["In", "4a", 0, 0.0855, 0], ["Ga", "4a", 0.0002, 0.4168, -0.0002], ["Ga", "4a", 0.4995, 0.246, 0.9993], ["Sb", "4a", 0.3652, 0.4079, 0.1119], ["Sb", "4a", 0.3684, 0.2412, 0.6294], ["Sb", "4a", 0.3898, 0.0817, 0.1312]], "relaxed_in": "r²SCAN+rVV10", "starting_structure": "a calculated one from the Alexandria database"}, "values": {"host_band_gap_eV": 0.64, "stable_charges": [1, 0, -3], "further_charges_may_be_stable": true, "transition_levels": [{"charges": "+1/0", "above_valence_band_eV": null, "below_conduction_band_eV": null}, {"charges": "0/-3", "above_valence_band_eV": 0.17, "below_conduction_band_eV": 0.47}], "formation_energy_with_fermi_level_at_valence_band_top_eV": {"+1": null, "0": 2.31, "-3": 2.83}, "formation_energy_with_fermi_level_in_mid_gap_eV": 1.87, "growth_for_these_energies": {"favours_the_defect": "most", "chemical_potentials_from_elements_at_0_K_eV": {"Ga": -0.41}, "in_equilibrium_with": ["the phases into which the crystal would decompose, in its place", "elemental Sb", "solid GaSb from the Materials Project"]}, "opposite_growth": {"chemical_potentials_from_elements_at_0_K_eV": {"Ga": -0.01}, "in_equilibrium_with": ["the phases into which the crystal would decompose, in its place", "elemental In", "solid GaSb from the Materials Project", "solid InSb from the Materials Project"], "adds_to_formation_energy_eV": 0.4}, "unpaired_electrons": {"+1": 0, "0": 1, "-3": 0}}, "ground_state": {"method": "r²SCAN+rVV10", "program": "our DFT code", "energy_above_hull_meV_per_atom": 7, "magnetic_order": "none"}, "notes_on_the_results": {"notes": ["Aligned by the mean electrostatic potential, HSE06's valence-band top lies 0.14 eV below r²SCAN+rVV10's, and its conduction-band bottom 0.20 eV above r²SCAN+rVV10's, whose gap is 0.31 eV with the supercell's settings. These values leave out spin–orbit coupling, which narrows the ground state's gap by 0.22 eV. Unless it is said below, a deep level stays put while those edges move, so its depth changes by that edge's shift.", "The level (0/−3) takes more than one electron at once (negative U), and there the charge −1 lies 0.16 eV higher by a hydrogen-like estimate and −2 lies 0.05 eV higher by a hydrogen-like estimate. At a charge of +1 and 0 the hole has a wide orbital made of the band's own states, so that hole's energy is counted from the valence-band top, and moves with it from r²SCAN to HSE06.", "At a charge of −3, its 4 nearest Sb (at first 2.65 Å away) move by 0.2 to 0.5 Å inwards. At a charge of 0, with one unpaired electron and 39% of the atoms' spin on one Ga, one In and two Sb, one Sb atom nearby moves 1.8 Å towards the site, and then has 3 Sb at 2.99 to 3.02 Å, 2 In at 3.30 Å and 1 Ga at 3.36 Å. At a charge of +1, one Sb atom nearby moves 2.1 Å, into the empty site, and then has 3 Sb at 2.91 to 2.94 Å and 1 In at 3.54 Å.", "At a charge of −1 it or the atoms near it can rearrange, but the best such structure that was found misses being stable by 0.44 eV where it comes nearest: one Sb atom nearby moves 2.1 Å, into the empty site, and then has 3 Sb at 2.93 Å, 1 In at 3.28 Å and 1 Ga at 3.35 Å.", "These energies put the crystal 7 meV per atom above its competing phases of other formulas, which is within the functional's error, so it is taken as level with them, which narrows the chemical potentials' range or fixes them.", "At a charge of +1 the defect can capture an electron from the conduction-band bottom, which frees 0.47 eV. Its luminescence isn't settled, since its level (+1/0) turns on whether one of its orbitals moves with a band edge, which is in doubt, so these numbers are only for information. The atoms then move, by 6.4 amu^½ Å in mass-weighted distance, and give 0.18 eV to phonons, so the emission peaks at 0.29 eV. By the forces that set off that motion, the phonons' mean energy is 13 meV, and so the Huang–Rhys factor is 14. That makes the band 0.11 eV wide at half its height in the cold, and 0.23 eV at 300 K. The two states' parabolas cross 0.12 eV up, which is the classical barrier to capture without light. Any error in HSE06's gap passes into these energies.", "These numbers aren't settled, and are only for information. With the Fermi level at the valence-band top, the formation energy came out at 2.14 eV at a charge of +1. Counted from the valence-band top, the runs put the level (+1/0) at 0.17 eV.", "The energy at a charge of +1 and the levels beside it aren't settled, since they turn on whether one of its orbitals shifts with a band edge from r²SCAN to HSE06. At a charge of +1 it has in effect become Sb on Ga's site beside a vacancy of Sb. No barrier to that change was calculated, so a plain vacancy may persist, with other levels. Only the nearest neighbours are listed, so longer bonds may be left out.", "The remaining notes are on the crystal's structure and ground state.", "In r²SCAN+rVV10, a gap as narrow as this crystal's is often half the real one, or less."]}, "run_times": {"this_property": ["Our DFT code, r²SCAN single point, 2 runs (12 atoms): 6 s (3×3×3 k-mesh) and 38 s (5×5×5 k-mesh) on 4 vCPUs.", "Our DFT code, r²SCAN single point with band energies, 4 runs (12 atoms, 4×4×4 k-mesh): from 13 s (bands at 4 k-points) to 68 s (bands at 94 k-points) on 4 vCPUs, summing to 1.9 min.", "Our DFT code, HSE06 single point with band energies (12 atoms, 36 k-points, bands at 1 k-point): 3.6 min on 16 vCPUs (Intel Xeon).", "Our DFT code, r²SCAN DFPT permittivity and Born charges with their ground state (12 atoms, 3×3×3 k-mesh): 8.5 min on 4 vCPUs (AMD EPYC 9R45).", "Our DFT code, r²SCAN DFPT Γ-point phonons with their ground state (12 atoms, 3×3×3 k-mesh): 3.0 min on one H100 GPU.", "pydefect, finite-size charge corrections, 29 runs: 2 to 3 s each on 4 vCPUs (AMD EPYC), summing to 74 s.", "Its runs, timed or not, include those on the perfect crystal, and any on an element, but not those behind its hull of competing phases."]}}